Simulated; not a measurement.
{"formula": "Fe2NbGe", "space_group": "Fm-3m", "property": "magnetic ground state among collinear orders", "method": {"name": "r²SCAN", "program": "dft", "known_error": "On metals of V to Ni other than oxides and halides in our tests, it told rightly whether a magnet has a net moment or is an antiferromagnet in 82 of 96, made strong magnets' net moments 14% too large on average, and gave moments to 13 of 22 that have no magnetic order. Its competing phases and elements may have used any of our builds. Put on one zero, their energies agreed within 0.13 meV per atom in nine of ten, but about one magnetic run in fifty ended in another state."}, "notes": ["The moments are spins alone, and a site's is that within a sphere whose radius is about 0.4 of its atom's shortest bond.", "r²SCAN puts the magnetic metals Cr, Fe and Co too low in energy beside many of their compounds, so one that has been made can seem unstable, most of all where that element is among its competing phases.", "Plain r²SCAN's moments in the antiferromagnetic metals that we tested were about right where the measured ones are large, but 1 to 2 μB too high where those are about 2 μB or less. Plain r²SCAN also gives moments, small or large, to many metals that have no magnetic order."], "caution": "Some of these results are doubtful; see the notes after them.", "structure": {"cell": {"a": 5.954}, "sites": [["Fe", "8c", 0.25, 0.25, 0.25], ["Nb", "4a", 0, 0, 0], ["Ge", "4b", 0.5, 0.5, 0.5]], "relaxed_in": "r²SCAN", "starting_structure": "a calculated one from the Alexandria database"}, "values": {"magnetic_order": "antiferromagnetic", "kind_of_order_is_decided_in_this_method": true, "net_moment_μB_per_formula_unit": 0.0, "site_moments_μB": {"Fe": [1.8, -1.8]}, "list_of_orders": [{"order": "the ground state's order (spins opposed in 1/3 of the Fe–Fe pairs at 2.94 Å)", "energy_meV_per_magnetic_atom": -154}, {"order": "spins opposed in half of the Fe–Fe pairs at 2.94 Å", "energy_meV_per_magnetic_atom": -90}, {"order": "spins opposed in 2/3 of the Fe–Fe pairs at 2.94 Å (1.4 μB on Fe)", "energy_meV_per_magnetic_atom": -29}, {"order": "spins opposed in half of the Fe–Fe pairs at 2.94 Å (1.3 μB on Fe)", "energy_meV_per_magnetic_atom": -21}, {"order": "parallel spins (0.7 μB on Fe)", "energy_meV_per_magnetic_atom": 0}, {"order": "spins opposed in all of the Fe–Fe pairs at 2.94 Å (1.3 μB on Fe)", "energy_meV_per_magnetic_atom": 91}]}, "ground_state": {"method": "r²SCAN", "program": "dft", "energy_above_hull_meV_per_atom": 177}, "notes_on_the_results": {"notes": ["By their coarse meshes of k-points, the list's energies can be several meV off.", "Spins are opposed in 1/3 of the Fe–Fe pairs at 2.98 Å and in 2/3 at 4.21 Å. The spins form alternating (100) layers, 3.0 Å apart.", "This is the lowest state found from 13 collinear starts. The list's distances and energies, per Fe, are from rougher runs with fewer k-points, on the structure relaxed from parallel spins. With the two compared states relaxed and with the full k-points, this state lies 181 meV per Fe below parallel spins. The list leaves out the state without moments, which lies at +183.", "In its magnetic order, a distortion strains the crystal by up to 2.6%, which is averaged out in the structure that is given."]}}